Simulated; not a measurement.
{"formula": "CaCO3", "space_group": "R-3c", "property": "spin–orbit splittings at the band edges", "method": {"name": "r²SCAN with spin–orbit coupling", "program": "dft", "known_error": "In our tests on 11 semiconductors with no atom heavier than tellurium, r²SCAN's split-off energies were typically 5% under the measured ones (in Carrier and Wei, arXiv:cond-mat/0403409), while its gaps are usually too narrow, and its spin splittings have had only one test against measurement (Sakano et al., arXiv:1205.3005)."}, "notes": ["The bands, and so the gap, were made self-consistent with spin–orbit coupling, with no atom moved.", "The crystal has an inversion, which with time reversal keeps every level twofold, so no band's spins are split.", "Coordinates of k are in the reciprocal axes of the conventional cell.", "The remaining notes are on the crystal's structure and ground state.", "The gap in r²SCAN is typically 20 to 30% too narrow, by our tests."], "values": {"r²SCAN_gap_without_the_coupling_eV": 5.8, "r²SCAN_gap_with_the_coupling_eV": 5.8, "valence_top_at": "zone-boundary point k = (0, 0.5, 1)", "conduction_bottom_at": "near k = (0, 0, 1.09)", "valence_spin_splitting_meV": 0, "valence_spin_splitting_coefficient_α_eV_Å": 0, "conduction_spin_splitting_meV": 0, "conduction_spin_splitting_coefficient_α_eV_Å": 0}, "structure": {"cell": {"a": 5.003, "c": 16.97}, "sites": [["Ca", "6b", 0, 0, 0], ["C", "6a", 0, 0, 0.25], ["O", "18e", 0.2571, 0, 0.25]], "relaxed_in": "r²SCAN", "starting_structure": "a measured one from the Crystallography Open Database"}, "ground_state": {"method": "r²SCAN", "program": "dft", "energy_above_hull_meV_per_atom": 0, "magnetic_order": "none"}, "notes_on_the_results": {"notes": ["Without the coupling, neither edge is a threefold level that lies clear of the other bands, so no split-off energy is given."]}, "run_times": {"this_property": ["r²SCAN+SOC single point with band energies (10 atoms, 108 k-points, with a search for the band edges): 16 s on 16 vCPUs (AMD EPYC)."]}}